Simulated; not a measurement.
{"formula": "Rb3EuSb2O6", "space_group": "P-3m1", "property": "magnetic ordering temperature, exchange couplings and magnons", "method": {"name": "r²SCAN+U (U = 5.4 eV on Eu) linear response, with a classical Monte Carlo", "program": "The DFT code and UppASD 6.0.2", "known_error": "Our tests had too few crystals with such spins to give its error."}, "notes": ["These values belong to the calculated collinear order, which may well not be the real one, and another order would have others.", "The spins are turned slightly, with all the electrons free to relax, and the energy is mapped on E = −Σ J e·e over pairs of unit vectors, so a positive J favours parallel spins.", "The response is on a k-mesh of 100 points, with 132 empty bands and a smearing of 0.05 eV.", "The values leave out spin–orbit coupling.", "The remaining notes are on the crystal's structure and ground state.", "r²SCAN puts Eu's filled 4f levels too high, which narrows the gap of a compound of divalent Eu or closes it, and its volume can be 5% too small. It also binds trivalent Eu too weakly, by about 0.6 eV for each Eu atom beyond its usual error, in our test against measurement.", "Beside the open 4f shell of trivalent Ce, Eu or Yb, the gap in r²SCAN usually opens at the 4f levels, and was 4 to 8 times too narrow in our tests on five oxides.", "r²SCAN can choose the wrong magnetic order, or give one to a crystal that really has none."], "caution": "Some of these results are doubtful; see the notes after them.", "values": {"curie_temperature_K": null}, "structure": {"cell": {"a": 6.205, "c": 7.461}, "sites": [["Rb", "1a", 0, 0, 0], ["Rb", "2d", "1/3", "2/3", 0.3445], ["Eu", "1b", 0, 0, 0.5], ["Sb", "2d", "1/3", "2/3", 0.807], ["O", "6i", 0.1748, 0.8252, 0.6841]], "relaxed_in": "r²SCAN", "starting_structure": "a guess, made by putting other elements into another crystal's structure, and relaxing or resizing it with learned potentials"}, "ground_state": {"method": "r²SCAN", "program": "dft", "energy_above_hull_meV_per_atom": 0, "magnetic_order": "ferromagnetic", "kind_of_order_is_decided_in_this_method": false}, "notes_on_the_results": {"notes": ["In this calculation it is an insulator. Its spins are Eu 5.99 μB, with what they induce around them.", "No coupling reaches 0.01 meV, so its spins are as good as free, and there are no values.", "In our tests this response put near neighbours' couplings up to about 4 meV too far in favour of the order that it started from. With couplings as weak as these, that can decide whether the order is stable, and raise its temperature and its magnons' energies and speeds.", "The remaining notes are on the crystal's structure and ground state.", "Its Eu has a moment of about 6 μB, which marks it as trivalent, or nearly so. The real trivalent ion has no moment in its ground state, since its orbital moment, which is left out here, cancels its spin. r²SCAN also puts its one empty majority-spin 4f level at or just above the Fermi level, which closes any real gap or makes it far too narrow.", "The magnetic order is undecided, since the lowest states are too close to rank with confidence."]}, "run_times": {"this_property": ["r²SCAN+U single point (12 atoms, 72 k-points, spin-polarised, light settings): 13 s on 4 vCPUs (Intel Xeon).", "r²SCAN+U single point with exchange couplings (12 atoms, 100 k-points, spin-polarised): 1.9 min on 16 vCPUs (Intel Xeon).", "Together these used 32 vCPU-minutes."]}}